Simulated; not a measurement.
{"formula": "Ba2Ti2O5", "space_group": "Pmmm", "property": "magnetic ground state among collinear orders", "method": {"name": "r²SCAN+U (U = 1.4 eV on Ti)", "program": "dft", "known_error": "On oxides and halides with a U in our tests, it told rightly whether a magnet has a net moment or is an antiferromagnet in 158 of 184, missed measured ordered moments by 0.3 μB on average, and gave an order to 10 of 11 that really have none. Its competing phases and elements may have used any of our builds. Put on one zero, their energies agreed within 0.13 meV per atom in nine of ten, but about one magnetic run in fifty ended in another state."}, "notes": ["The moments are spins alone, and a site's is that within a sphere whose radius is about 0.4 of its atom's shortest bond.", "A label such as Ti1 counts that element's sites, in the structure's order.", "The polarisation is averaged over about 0.1 eV."], "caution": "Some of these results are doubtful; see the notes after them.", "structure": {"cell": {"a": 4.008, "b": 4.04, "c": 8.001}, "sites": [["Ba", "2q", 0, 0, 0.2426], ["Ti", "1f", 0.5, 0.5, 0], ["Ti", "1h", 0.5, 0.5, 0.5], ["O", "1b", 0.5, 0, 0], ["O", "1e", 0, 0.5, 0], ["O", "1g", 0, 0.5, 0.5], ["O", "2t", 0.5, 0.5, 0.2534]], "relaxed_in": "r²SCAN+U (U = 1.4 eV on Ti)", "starting_structure": "a calculated one from the Open Quantum Materials Database"}, "values": {"magnetic_order": "ferromagnetic", "kind_of_order_is_decided_in_this_method": false, "net_moment_μB_per_formula_unit": 0.53, "magnetisation_T": 0.048, "site_moments_μB": {"Ti1": 0.2, "Ti2": 0.27}, "spin_polarisation_at_fermi_level_percent": 53, "list_of_orders": [{"order": "parallel spins", "energy_meV_per_magnetic_atom": 0}, {"order": "spins opposed in none of the Ti2–Ti2 pairs at 4.01 Å and half of the Ti1–Ti2 pairs at 4.01 Å", "energy_meV_per_magnetic_atom": 0.2}, {"order": "spins opposed in all of the Ti2–Ti2 pairs at 4.01 Å (0.2 μB on only half of the Ti)", "energy_meV_per_magnetic_atom": 7.0}]}, "ground_state": {"method": "r²SCAN+U", "program": "dft", "energy_above_hull_meV_per_atom": 34}, "notes_on_the_results": {"notes": ["By their coarse meshes of k-points, the list's energies can be several meV off.", "The lowest calculated mixture of competing phases rests on the fitted energy of Ti, with which that metal's compounds are usually off by 0.1 eV for each of its atoms, and seldom by over 0.3. Alloys and other metal-rich compounds of Ti are left out in r²SCAN+U, and one of them might lower the mixture.", "The magnetic order is undecided, since the lowest states are too close to rank with confidence. One of them has a net moment of 0.1 μB per formula unit, and the values are for another. The pairs that O bridges at over 140° are Ti–O–Ti at 4.00 Å (180°) and 4.04 Å (180°).", "This is the lowest state found from 13 collinear starts. The list's distances and energies, per Ti, are from rougher runs with fewer k-points, on the structure relaxed from parallel spins. The list leaves out the state without moments, which lies at +12.8.", "The electrons with a U may settle in several states, and this is the lowest that a search found in this cell.", "The crystal comes out as a metal with its U, which suits insulators: a U favours moments, and an order of charges or orbitals that would open a gap can be missed."]}}